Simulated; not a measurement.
{"material": "amorphous Ba₀.₇Zr₀.₃O₁.₃ on GaN", "family": "amorphous insulators on GaN and silicon carbide", "design": {"channel": "GaN", "host": "Ba", "guest": "Zr", "share": 0.3, "nitrogen": 0}, "what": "one periodic stack of amorphous Ba₀.₇Zr₀.₃O₁.₃ and GaN(0001), with two interfaces", "formula": "Ba30Ga120Zr13H18N120O65", "method": "Quenched from the melt with the learned potential PET-MAD, and partly relaxed in r²SCAN with the channel's inner planes held. The barriers use this stack's line-up, HSE06 edges for the channel, and dielectric-dependent PBE0 edges for the vibrating glass. The channel is two mirrored halves, whose backs are capped with hydrogen and face each other across a gap.", "check_against_measurements": {"summary": "Barriers for holes were compared with 18 photoemission values from three groups, mostly of simple oxides on GaN. A change of insulator within one group's values was 0.63 eV off, against 1.03 eV for predicting no change, but among the metal oxides alone it was hardly better than predicting no change. Barriers for electrons failed the same check (1.6 eV off, no better than no change), and oxynitrides, the interface's own dipole and the other properties are unchecked.", "properties": {"barrier for holes": {"bar": "missed, with an error in a change of 0.63 eV, where 0.5 was allowed and predicting no change gives 1.03", "least_change_taken_as_resolved": "0.65 eV"}}, "failed": {"barrier for electrons": "an error in a change of 1.63 eV, against a bar of 0.50 and 1.60 for predicting no change"}}, "known_limit": "Against 12 measured cases on GaN and SiC, ten of this method's conduction edges were within about 0.8 eV, as often high as low. MgO's was about 3 eV too low, and that of an oxide of Al and Ti 1.5 eV too high. So a change in the barrier for electrons between insulators was no better than predicting none.", "caveats": ["By our own rule, a cell is partly crystallised if its cations' strongest Bragg peak is over half a perfect crystal's. Glassy ones have 0.15 to 0.4 of it, and some lie between.", "The hybrid's gaps of these glasses can miss those of real films by about 2 eV either way. Silica's is 9.9 eV against a measured 8.9 (Afanas'ev and Stesmans, 2000), and MgO's barriers on GaN are 2.3 eV for holes and 0.1 for electrons, against a measured 1.2 and 2.8 (Supardan and colleagues, 2019)."], "quench_ps": 13.8, "partly_crystallised": false, "strongest_bragg_peak_of_the_cations": 0.21, "barriers_ev": {"electrons": 1.444, "holes": 0.284}, "r2scan_gap_at_one_k_point_ev": 1.433, "largest_force_left_ev_angstrom": 0.044, "structure_from_learned_potential": {"lattice_angstrom": [[9.567, 5.524, 0.0], [-9.567, 5.524, 0.0], [0.0, 0.0, 52.275]], "sites_fractional": [["Ga", 0.0035, 0.498, 0.541], ["Ga", 0.1666, 0.8356, 0.5303], ["Ga", 0.9933, 0.0151, 0.5367], ["Ga", 0.1727, 0.3361, 0.5387], ["Ga", 0.3339, 0.6682, 0.533], ["Ga", 0.3291, 0.1631, 0.5387], ["Ga", 0.5001, 0.4992, 0.5285], ["Ga", 0.6613, 0.8328, 0.5373], ["Ga", 0.5012, 0.9976, 0.5382], ["Ga", 0.678, 0.3325, 0.5403], ["Ga", 0.8348, 0.6678, 0.541], ["Ga", 0.8509, 0.1592, 0.5349], ["N", 0.1612, 0.6651, 0.5241], ["N", 0.3368, 0.0021, 0.5244], ["N", 0.168, 0.1695, 0.5245], ["N", 0.3339, 0.4997, 0.5225], ["N", 0.4999, 0.8351, 0.523], ["N", 0.5036, 0.3305, 0.5261], ["N", 0.6693, 0.6676, 0.5254], ["N", 0.8236, 0.9863, 0.5213], ["N", 0.6759, 0.1643, 0.5266], ["N", 0.8396, 0.5037, 0.5268], ["N", 0.9994, 0.8415, 0.5269], ["N", 0.0071, 0.3377, 0.5251], ["Ga", 0.1645, 0.6642, 0.4863], ["Ga", 0.3359, 0.0019, 0.4866], ["Ga", 0.167, 0.1674, 0.4874], ["Ga", 0.3311, 0.4989, 0.4855], ["Ga", 0.5014, 0.8349, 0.4866], ["Ga", 0.5009, 0.3301, 0.4871], ["Ga", 0.6699, 0.6699, 0.4869], ["Ga", 0.832, 0.9985, 0.4855], ["Ga", 0.6682, 0.1664, 0.4882], ["Ga", 0.8346, 0.5004, 0.4888], ["Ga", 0.9974, 0.8344, 0.4874], ["Ga", 0.0014, 0.335, 0.4876], ["N", 0.0, 0.5, 0.4748], ["N", 0.1667, 0.8333, 0.4748], ["N", 0.0, 0.0, 0.4748], ["N", 0.1667, 0.3333, 0.4748], ["N", 0.3333, 0.6667, 0.4748], ["N", 0.3333, 0.1667, 0.4748], ["N", 0.5, 0.5, 0.4748], ["N", 0.6667, 0.8333, 0.4748], ["N", 0.5, 0.0, 0.4748], ["N", 0.6667, 0.3333, 0.4748], ["N", 0.8333, 0.6667, 0.4748], ["N", 0.8333, 0.1667, 0.4748], ["Ga", 0.0, 0.5, 0.4374], ["Ga", 0.1667, 0.8333, 0.4374], ["Ga", 0.0, 0.0, 0.4374], ["Ga", 0.1667, 0.3333, 0.4374], ["Ga", 0.3333, 0.6667, 0.4374], ["Ga", 0.3333, 0.1667, 0.4374], ["Ga", 0.5, 0.5, 0.4374], ["Ga", 0.6667, 0.8333, 0.4374], ["Ga", 0.5, 0.0, 0.4374], ["Ga", 0.6667, 0.3333, 0.4374], ["Ga", 0.8333, 0.6667, 0.4374], ["Ga", 0.8333, 0.1667, 0.4374], ["N", 0.1667, 0.6667, 0.4251], ["N", 0.3333, 1.0, 0.4251], ["N", 0.1667, 0.1667, 0.4251], ["N", 0.3333, 0.5, 0.4251], ["N", 0.5, 0.8333, 0.4251], ["N", 0.5, 0.3333, 0.4251], ["N", 0.6667, 0.6667, 0.4251], ["N", 0.8333, 1.0, 0.4251], ["N", 0.6667, 0.1667, 0.4251], ["N", 0.8333, 0.5, 0.4251], ["N", 0.0, 0.8333, 0.4251], ["N", 1.0, 0.3333, 0.4251], ["Ga", 0.1667, 0.6667, 0.3877], ["Ga", 0.3333, 1.0, 0.3877], ["Ga", 0.1667, 0.1667, 0.3877], ["Ga", 0.3333, 0.5, 0.3877], ["Ga", 0.5, 0.8333, 0.3877], ["Ga", 0.5, 0.3333, 0.3877], ["Ga", 0.6667, 0.6667, 0.3877], ["Ga", 0.8333, 1.0, 0.3877], ["Ga", 0.6667, 0.1667, 0.3877], ["Ga", 0.8333, 0.5, 0.3877], ["Ga", 0.0, 0.8333, 0.3877], ["Ga", 1.0, 0.3333, 0.3877], ["N", 0.0, 0.5, 0.3754], ["N", 0.1667, 0.8333, 0.3754], ["N", 0.0, 0.0, 0.3754], ["N", 0.1667, 0.3333, 0.3754], ["N", 0.3333, 0.6667, 0.3754], ["N", 0.3333, 0.1667, 0.3754], ["N", 0.5, 0.5, 0.3754], ["N", 0.6667, 0.8333, 0.3754], ["N", 0.5, 0.0, 0.3754], ["N", 0.6667, 0.3333, 0.3754], ["N", 0.8333, 0.6667, 0.3754], ["N", 0.8333, 0.1667, 0.3754], ["Ga", 0.0, 0.5, 0.338], ["Ga", 0.1667, 0.8333, 0.338], ["Ga", 0.0, 0.0, 0.338], ["Ga", 0.1667, 0.3333, 0.338], ["Ga", 0.3333, 0.6667, 0.338], ["Ga", 0.3333, 0.1667, 0.338], ["Ga", 0.5, 0.5, 0.338], ["Ga", 0.6667, 0.8333, 0.338], ["Ga", 0.5, 0.0, 0.338], ["Ga", 0.6667, 0.3333, 0.338], ["Ga", 0.8333, 0.6667, 0.338], ["Ga", 0.8333, 0.1667, 0.338], ["N", 0.1667, 0.6667, 0.3258], ["N", 0.3333, 1.0, 0.3258], ["N", 0.1667, 0.1667, 0.3258], ["N", 0.3333, 0.5, 0.3258], ["N", 0.5, 0.8333, 0.3258], ["N", 0.5, 0.3333, 0.3258], ["N", 0.6667, 0.6667, 0.3258], ["N", 0.8333, 1.0, 0.3258], ["N", 0.6667, 0.1667, 0.3258], ["N", 0.8333, 0.5, 0.3258], ["N", 0.0, 0.8333, 0.3258], ["N", 1.0, 0.3333, 0.3258], ["H", 0.3333, 1.0, 0.3062], ["H", 0.1667, 0.1667, 0.3062], ["H", 0.3333, 0.5, 0.3062], ["H", 0.5, 0.8333, 0.3062], ["H", 0.6667, 0.6667, 0.3062], ["H", 0.6667, 0.1667, 0.3062], ["H", 0.8333, 0.5, 0.3062], ["H", 0.0, 0.8333, 0.3062], ["H", 1.0, 0.3333, 0.3062], ["Ga", 0.001, 0.5013, 0.0012], ["Ga", 0.1696, 0.8404, 0.9977], ["Ga", 0.9945, 0.9992, 0.9998], ["Ga", 0.1685, 0.3362, 0.0066], ["Ga", 0.333, 0.6718, 0.9948], ["Ga", 0.3232, 0.1638, 0.0022], ["Ga", 0.5095, 0.4964, 0.9972], ["Ga", 0.6621, 0.8337, 0.9985], ["Ga", 0.4997, 0.0105, 0.0001], ["Ga", 0.6787, 0.3383, 0.0012], ["Ga", 0.8396, 0.6716, 0.0017], ["Ga", 0.8359, 0.1657, 0.0034], ["N", 0.1696, 0.6705, 0.0107], ["N", 0.3311, 0.0021, 0.0132], ["N", 0.1589, 0.1653, 0.0137], ["N", 0.3408, 0.5036, 0.0092], ["N", 0.4965, 0.837, 0.0103], ["N", 0.5026, 0.3301, 0.0116], ["N", 0.6655, 0.6675, 0.011], ["N", 0.8284, 0.9945, 0.0131], ["N", 0.6708, 0.1699, 0.0134], ["N", 0.8372, 0.5036, 0.0139], ["N", 0.005, 0.8401, 0.0124], ["N", 0.0026, 0.3355, 0.0142], ["Ga", 0.1682, 0.6684, 0.0485], ["Ga", 0.3326, 0.9991, 0.0499], ["Ga", 0.1652, 0.1646, 0.051], ["Ga", 0.3372, 0.5037, 0.0491], ["Ga", 0.4994, 0.8338, 0.0484], ["Ga", 0.5008, 0.3334, 0.0494], ["Ga", 0.6666, 0.6672, 0.049], ["Ga", 0.8325, 0.998, 0.05], ["Ga", 0.6662, 0.1667, 0.0503], ["Ga", 0.8338, 0.5004, 0.0505], ["Ga", 0.0019, 0.8346, 0.0495], ["Ga", 0.9992, 0.3339, 0.0512], ["N", 0.0, 0.5, 0.0619], ["N", 0.1667, 0.8333, 0.0619], ["N", 0.0, 0.0, 0.0619], ["N", 0.1667, 0.3333, 0.0619], ["N", 0.3333, 0.6667, 0.0619], ["N", 0.3333, 0.1667, 0.0619], ["N", 0.5, 0.5, 0.0619], ["N", 0.6667, 0.8333, 0.0619], ["N", 0.5, 0.0, 0.0619], ["N", 0.6667, 0.3333, 0.0619], ["N", 0.8333, 0.6667, 0.0619], ["N", 0.8333, 0.1667, 0.0619], ["Ga", 0.0, 0.5, 0.0994], ["Ga", 0.1667, 0.8333, 0.0994], ["Ga", 0.0, 0.0, 0.0994], ["Ga", 0.1667, 0.3333, 0.0994], ["Ga", 0.3333, 0.6667, 0.0994], ["Ga", 0.3333, 0.1667, 0.0994], ["Ga", 0.5, 0.5, 0.0994], ["Ga", 0.6667, 0.8333, 0.0994], ["Ga", 0.5, 0.0, 0.0994], ["Ga", 0.6667, 0.3333, 0.0994], ["Ga", 0.8333, 0.6667, 0.0994], ["Ga", 0.8333, 0.1667, 0.0994], ["N", 0.1667, 0.6667, 0.1116], ["N", 0.3333, 1.0, 0.1116], ["N", 0.1667, 0.1667, 0.1116], ["N", 0.3333, 0.5, 0.1116], ["N", 0.5, 0.8333, 0.1116], ["N", 0.5, 0.3333, 0.1116], ["N", 0.6667, 0.6667, 0.1116], ["N", 0.8333, 1.0, 0.1116], ["N", 0.6667, 0.1667, 0.1116], ["N", 0.8333, 0.5, 0.1116], ["N", 0.0, 0.8333, 0.1116], ["N", 1.0, 0.3333, 0.1116], ["Ga", 0.1667, 0.6667, 0.149], ["Ga", 0.3333, 1.0, 0.149], ["Ga", 0.1667, 0.1667, 0.149], ["Ga", 0.3333, 0.5, 0.149], ["Ga", 0.5, 0.8333, 0.149], ["Ga", 0.5, 0.3333, 0.149], ["Ga", 0.6667, 0.6667, 0.149], ["Ga", 0.8333, 1.0, 0.149], ["Ga", 0.6667, 0.1667, 0.149], ["Ga", 0.8333, 0.5, 0.149], ["Ga", 0.0, 0.8333, 0.149], ["Ga", 1.0, 0.3333, 0.149], ["N", 0.0, 0.5, 0.1613], ["N", 0.1667, 0.8333, 0.1613], ["N", 0.0, 0.0, 0.1613], ["N", 0.1667, 0.3333, 0.1613], ["N", 0.3333, 0.6667, 0.1613], ["N", 0.3333, 0.1667, 0.1613], ["N", 0.5, 0.5, 0.1613], ["N", 0.6667, 0.8333, 0.1613], ["N", 0.5, 0.0, 0.1613], ["N", 0.6667, 0.3333, 0.1613], ["N", 0.8333, 0.6667, 0.1613], ["N", 0.8333, 0.1667, 0.1613], ["Ga", 0.0, 0.5, 0.1987], ["Ga", 0.1667, 0.8333, 0.1987], ["Ga", 0.0, 0.0, 0.1987], ["Ga", 0.1667, 0.3333, 0.1987], ["Ga", 0.3333, 0.6667, 0.1987], ["Ga", 0.3333, 0.1667, 0.1987], ["Ga", 0.5, 0.5, 0.1987], ["Ga", 0.6667, 0.8333, 0.1987], ["Ga", 0.5, 0.0, 0.1987], ["Ga", 0.6667, 0.3333, 0.1987], ["Ga", 0.8333, 0.6667, 0.1987], ["Ga", 0.8333, 0.1667, 0.1987], ["N", 0.1667, 0.6667, 0.211], ["N", 0.3333, 1.0, 0.211], ["N", 0.1667, 0.1667, 0.211], ["N", 0.3333, 0.5, 0.211], ["N", 0.5, 0.8333, 0.211], ["N", 0.5, 0.3333, 0.211], ["N", 0.6667, 0.6667, 0.211], ["N", 0.8333, 1.0, 0.211], ["N", 0.6667, 0.1667, 0.211], ["N", 0.8333, 0.5, 0.211], ["N", 0.0, 0.8333, 0.211], ["N", 1.0, 0.3333, 0.211], ["H", 0.3333, 1.0, 0.2305], ["H", 0.1667, 0.1667, 0.2305], ["H", 0.3333, 0.5, 0.2305], ["H", 0.5, 0.8333, 0.2305], ["H", 0.6667, 0.6667, 0.2305], ["H", 0.6667, 0.1667, 0.2305], ["H", 0.8333, 0.5, 0.2305], ["H", 0.0, 0.8333, 0.2305], ["H", 1.0, 0.3333, 0.2305], ["Ba", 0.8442, 0.4451, 0.703], ["Zr", 0.7471, 0.6744, 0.6718], ["O", 0.4232, 0.2151, 0.846], ["O", 0.3111, 0.1529, 0.5728], ["O", 0.8844, 0.7206, 0.9183], ["Ba", 0.5244, 0.3914, 0.7396], ["O", 0.8185, 0.4392, 0.9201], ["O", 0.1888, 0.8688, 0.9633], ["O", 0.6019, 0.2568, 0.7153], ["Ba", 0.9476, 0.6174, 0.6103], ["O", 0.8662, 0.4308, 0.7519], ["O", 0.8668, 0.3246, 0.8673], ["O", 0.1636, 0.0822, 0.6815], ["Zr", 0.7473, 0.5502, 0.9403], ["Ba", 0.0512, 0.2288, 0.6661], ["O", 0.685, 0.3286, 0.5748], ["O", 0.2436, 0.1943, 0.7495], ["O", 0.5996, 0.0748, 0.8291], ["O", 0.8642, 0.6683, 0.9677], ["Zr", 0.4855, 0.2363, 0.954], ["O", 0.1465, 0.6285, 0.8869], ["O", 0.8814, 0.887, 0.6777], ["O", 0.3289, 0.6698, 0.5669], ["Ba", 0.4294, 0.1479, 0.6777], ["O", 0.9296, 0.2525, 0.7043], ["O", 0.4945, 0.001, 0.8797], ["O", 0.288, 0.8577, 0.8321], ["O", 0.9444, 0.1147, 0.5629], ["Ba", 0.6449, 0.0769, 0.7294], ["Ba", 0.7508, 0.0564, 0.8683], ["Ba", 0.4277, 0.4764, 0.6471], ["Ba", 0.4815, 0.8577, 0.7967], ["O", 0.6171, 0.5403, 0.9103], ["Ba", 0.0944, 0.534, 0.8207], ["Zr", 0.7413, 0.7483, 0.8972], ["Ba", 0.3832, 0.693, 0.864], ["O", 0.5061, 0.064, 0.7728], ["O", 0.2583, 0.7148, 0.6116], ["Ba", 0.6681, 0.6535, 0.8144], ["O", 0.3315, 0.6669, 0.9598], ["Ba", 0.2391, 0.0077, 0.7751], ["O", 0.5077, 0.9662, 0.6897], ["Ba", 0.7111, 0.9815, 0.6654], ["O", 0.2997, 0.1872, 0.9676], ["O", 0.703, 0.5167, 0.7784], ["Ba", 0.0303, 0.8354, 0.8413], ["O", 0.2584, 0.9154, 0.6569], ["Ba", 0.1003, 0.6574, 0.9371], ["O", 0.9314, 0.637, 0.8123], ["Ba", 0.1291, 0.9989, 0.9322], ["Ba", 0.266, 0.3151, 0.8299], ["O", 0.4853, 0.9775, 0.5729], ["O", 0.7385, 0.9176, 0.8104], ["O", 0.2272, 0.3777, 0.5721], ["O", 0.1104, 0.6036, 0.7774], ["Ba", 0.4747, 0.9215, 0.9285], ["Ba", 0.7789, 0.82, 0.6098], ["Zr", 0.8157, 0.0016, 0.9444], ["Ba", 0.1166, 0.1625, 0.6023], ["O", 0.5401, 0.47, 0.9619], ["O", 0.5536, 0.934, 0.6236], ["Ba", 0.3884, 0.5205, 0.9305], ["Ba", 0.3287, 0.006, 0.609], ["O", 0.9774, 0.012, 0.9648], ["O", 0.0735, 0.0425, 0.8109], ["Zr", 0.4708, 0.8044, 0.5934], ["O", 0.8476, 0.1657, 0.9687], ["O", 0.4088, 0.252, 0.6292], ["O", 0.7, 0.3523, 0.9645], ["Zr", 0.072, 0.897, 0.6615], ["O", 0.6606, 0.534, 0.6986], ["O", 0.8885, 0.0794, 0.7598], ["O", 0.1964, 0.4103, 0.8681], ["O", 0.889, 0.1062, 0.6283], ["O", 0.4442, 0.1888, 0.919], ["Zr", 0.4327, 0.0392, 0.8471], ["O", 0.7134, 0.5887, 0.6361], ["Zr", 0.8563, 0.3091, 0.9426], ["O", 0.59, 0.7193, 0.6659], ["Zr", 0.2145, 0.5216, 0.5958], ["O", 0.5616, 0.7597, 0.901], ["Ba", 0.6983, 0.2745, 0.7939], ["O", 0.834, 0.6821, 0.5753], ["O", 0.9846, 0.4607, 0.9674], ["Ba", 0.3535, 0.762, 0.6612], ["O", 0.4053, 0.5881, 0.8217], ["O", 0.6597, 0.8475, 0.9625], ["O", 0.0347, 0.3598, 0.9222], ["O", 0.6495, 0.8498, 0.572], ["Ba", 0.0478, 0.3556, 0.7513], ["Ba", 0.6329, 0.3362, 0.8833], ["O", 0.5008, 0.0729, 0.9672], ["Zr", 0.9284, 0.6152, 0.7721], ["O", 0.7399, 0.1147, 0.9239], ["Ba", 0.5176, 0.4007, 0.5906], ["O", 0.4448, 0.6144, 0.6067], ["O", 0.9777, 0.2668, 0.8052], ["O", 0.1776, 0.4106, 0.6284], ["O", 0.8684, 0.9567, 0.9098], ["O", 0.7793, 0.7478, 0.861], ["O", 0.0419, 0.9023, 0.6238], ["Ba", 0.0158, 0.0086, 0.7255], ["O", 0.0006, 0.7998, 0.7556], ["Ba", 0.7504, 0.1508, 0.5946], ["Zr", 0.0461, 0.4232, 0.886], ["Zr", 0.9173, 0.0687, 0.7965], ["O", 0.9543, 0.6884, 0.6709], ["O", 0.0303, 0.4896, 0.5762]]}, "structure_after_r2scan": {"lattice_angstrom": [[9.567, 5.524, 0.0], [-9.567, 5.524, 0.0], [0.0, 0.0, 52.275]], "sites_fractional": [["Ga", 0.0004, 0.4966, 0.5406], ["Ga", 0.1655, 0.8349, 0.5308], ["Ga", 0.9911, 0.0136, 0.537], ["Ga", 0.1701, 0.3351, 0.5389], ["Ga", 0.3316, 0.6675, 0.533], ["Ga", 0.3249, 0.1606, 0.5388], ["Ga", 0.4982, 0.4984, 0.5292], ["Ga", 0.6589, 0.832, 0.5374], ["Ga", 0.4981, 0.9958, 0.5385], ["Ga", 0.6749, 0.3318, 0.5406], ["Ga", 0.8322, 0.6667, 0.5407], ["Ga", 0.8484, 0.1579, 0.5353], ["N", 0.1586, 0.6641, 0.5238], ["N", 0.335, 0.0012, 0.5243], ["N", 0.1651, 0.1687, 0.5244], ["N", 0.3321, 0.4991, 0.5227], ["N", 0.4978, 0.8343, 0.523], ["N", 0.5008, 0.3291, 0.5261], ["N", 0.667, 0.667, 0.5252], ["N", 0.8219, 0.9857, 0.5214], ["N", 0.6738, 0.1634, 0.5269], ["N", 0.8365, 0.5022, 0.5265], ["N", 0.998, 0.8405, 0.5267], ["N", 0.0046, 0.3359, 0.525], ["Ga", 0.1641, 0.6644, 0.4865], ["Ga", 0.3356, 0.0017, 0.4869], ["Ga", 0.1666, 0.1675, 0.4876], ["Ga", 0.3311, 0.4989, 0.4859], ["Ga", 0.5013, 0.835, 0.4867], ["Ga", 0.5006, 0.3301, 0.4875], ["Ga", 0.6694, 0.6697, 0.4872], ["Ga", 0.8318, 0.9984, 0.4857], ["Ga", 0.6681, 0.1662, 0.4886], ["Ga", 0.8343, 0.5002, 0.4889], ["Ga", 0.9973, 0.8346, 0.4877], ["Ga", 0.0012, 0.3347, 0.4878], ["N", 0.0, 0.5, 0.4748], ["N", 0.1667, 0.8333, 0.4748], ["N", 0.0, 0.0, 0.4748], ["N", 0.1667, 0.3333, 0.4748], ["N", 0.3333, 0.6667, 0.4748], ["N", 0.3333, 0.1667, 0.4748], ["N", 0.5, 0.5, 0.4748], ["N", 0.6667, 0.8333, 0.4748], ["N", 0.5, 0.0, 0.4748], ["N", 0.6667, 0.3333, 0.4748], ["N", 0.8333, 0.6667, 0.4748], ["N", 0.8333, 0.1667, 0.4748], ["Ga", 0.0, 0.5, 0.4374], ["Ga", 0.1667, 0.8333, 0.4374], ["Ga", 0.0, 0.0, 0.4374], ["Ga", 0.1667, 0.3333, 0.4374], ["Ga", 0.3333, 0.6667, 0.4374], ["Ga", 0.3333, 0.1667, 0.4374], ["Ga", 0.5, 0.5, 0.4374], ["Ga", 0.6667, 0.8333, 0.4374], ["Ga", 0.5, 0.0, 0.4374], ["Ga", 0.6667, 0.3333, 0.4374], ["Ga", 0.8333, 0.6667, 0.4374], ["Ga", 0.8333, 0.1667, 0.4374], ["N", 0.1667, 0.6667, 0.4251], ["N", 0.3333, 1.0, 0.4251], ["N", 0.1667, 0.1667, 0.4251], ["N", 0.3333, 0.5, 0.4251], ["N", 0.5, 0.8333, 0.4251], ["N", 0.5, 0.3333, 0.4251], ["N", 0.6667, 0.6667, 0.4251], ["N", 0.8333, 1.0, 0.4251], ["N", 0.6667, 0.1667, 0.4251], ["N", 0.8333, 0.5, 0.4251], ["N", 0.0, 0.8333, 0.4251], ["N", 1.0, 0.3333, 0.4251], ["Ga", 0.1667, 0.6667, 0.3877], ["Ga", 0.3333, 1.0, 0.3877], ["Ga", 0.1667, 0.1667, 0.3877], ["Ga", 0.3333, 0.5, 0.3877], ["Ga", 0.5, 0.8333, 0.3877], ["Ga", 0.5, 0.3333, 0.3877], ["Ga", 0.6667, 0.6667, 0.3877], ["Ga", 0.8333, 1.0, 0.3877], ["Ga", 0.6667, 0.1667, 0.3877], ["Ga", 0.8333, 0.5, 0.3877], ["Ga", 0.0, 0.8333, 0.3877], ["Ga", 1.0, 0.3333, 0.3877], ["N", 0.0, 0.5, 0.3754], ["N", 0.1667, 0.8333, 0.3754], ["N", 0.0, 0.0, 0.3754], ["N", 0.1667, 0.3333, 0.3754], ["N", 0.3333, 0.6667, 0.3754], ["N", 0.3333, 0.1667, 0.3754], ["N", 0.5, 0.5, 0.3754], ["N", 0.6667, 0.8333, 0.3754], ["N", 0.5, 0.0, 0.3754], ["N", 0.6667, 0.3333, 0.3754], ["N", 0.8333, 0.6667, 0.3754], ["N", 0.8333, 0.1667, 0.3754], ["Ga", 0.0, 0.5, 0.338], ["Ga", 0.1667, 0.8333, 0.338], ["Ga", 0.0, 0.0, 0.338], ["Ga", 0.1667, 0.3333, 0.338], ["Ga", 0.3333, 0.6667, 0.338], ["Ga", 0.3333, 0.1667, 0.338], ["Ga", 0.5, 0.5, 0.338], ["Ga", 0.6667, 0.8333, 0.338], ["Ga", 0.5, 0.0, 0.338], ["Ga", 0.6667, 0.3333, 0.338], ["Ga", 0.8333, 0.6667, 0.338], ["Ga", 0.8333, 0.1667, 0.338], ["N", 0.1667, 0.6667, 0.3258], ["N", 0.3333, 1.0, 0.3258], ["N", 0.1667, 0.1667, 0.3258], ["N", 0.3333, 0.5, 0.3258], ["N", 0.5, 0.8333, 0.3258], ["N", 0.5, 0.3333, 0.3258], ["N", 0.6667, 0.6667, 0.3258], ["N", 0.8333, 1.0, 0.3258], ["N", 0.6667, 0.1667, 0.3258], ["N", 0.8333, 0.5, 0.3258], ["N", 0.0, 0.8333, 0.3258], ["N", 1.0, 0.3333, 0.3258], ["H", 0.3333, 1.0, 0.3062], ["H", 0.1667, 0.1667, 0.3062], ["H", 0.3333, 0.5, 0.3062], ["H", 0.5, 0.8333, 0.3062], ["H", 0.6667, 0.6667, 0.3062], ["H", 0.6667, 0.1667, 0.3062], ["H", 0.8333, 0.5, 0.3062], ["H", 0.0, 0.8333, 0.3062], ["H", 1.0, 0.3333, 0.3062], ["Ga", 0.0007, 0.5003, 0.0006], ["Ga", 0.1689, 0.8383, 0.9975], ["Ga", 0.9944, 0.9984, 0.9995], ["Ga", 0.168, 0.3353, 0.0061], ["Ga", 0.333, 0.6711, 0.9949], ["Ga", 0.323, 0.1628, 0.0018], ["Ga", 0.5098, 0.4953, 0.9971], ["Ga", 0.662, 0.833, 0.9984], ["Ga", 0.4993, 0.0092, 0.9998], ["Ga", 0.6786, 0.3375, 0.0008], ["Ga", 0.8393, 0.6708, 0.0014], ["Ga", 0.8358, 0.1649, 0.0029], ["N", 0.169, 0.669, 0.0108], ["N", 0.3309, 0.0013, 0.013], ["N", 0.1593, 0.1649, 0.0135], ["N", 0.3409, 0.5027, 0.0094], ["N", 0.4968, 0.8367, 0.0104], ["N", 0.5025, 0.329, 0.0116], ["N", 0.6656, 0.6669, 0.011], ["N", 0.8286, 0.9942, 0.013], ["N", 0.6708, 0.1691, 0.0131], ["N", 0.8371, 0.5026, 0.0137], ["N", 0.0048, 0.8394, 0.0124], ["N", 0.0022, 0.3347, 0.0139], ["Ga", 0.1679, 0.6682, 0.0484], ["Ga", 0.3325, 0.999, 0.0497], ["Ga", 0.1651, 0.1646, 0.0507], ["Ga", 0.3371, 0.5035, 0.049], ["Ga", 0.4994, 0.8339, 0.0483], ["Ga", 0.5009, 0.3332, 0.0492], ["Ga", 0.6665, 0.6672, 0.0488], ["Ga", 0.8325, 0.998, 0.0498], ["Ga", 0.6662, 0.1667, 0.05], ["Ga", 0.8338, 0.5003, 0.0502], ["Ga", 0.0018, 0.8346, 0.0493], ["Ga", 0.9991, 0.3339, 0.0509], ["N", 0.0, 0.5, 0.0619], ["N", 0.1667, 0.8333, 0.0619], ["N", 0.0, 0.0, 0.0619], ["N", 0.1667, 0.3333, 0.0619], ["N", 0.3333, 0.6667, 0.0619], ["N", 0.3333, 0.1667, 0.0619], ["N", 0.5, 0.5, 0.0619], ["N", 0.6667, 0.8333, 0.0619], ["N", 0.5, 0.0, 0.0619], ["N", 0.6667, 0.3333, 0.0619], ["N", 0.8333, 0.6667, 0.0619], ["N", 0.8333, 0.1667, 0.0619], ["Ga", 0.0, 0.5, 0.0994], ["Ga", 0.1667, 0.8333, 0.0994], ["Ga", 0.0, 0.0, 0.0994], ["Ga", 0.1667, 0.3333, 0.0994], ["Ga", 0.3333, 0.6667, 0.0994], ["Ga", 0.3333, 0.1667, 0.0994], ["Ga", 0.5, 0.5, 0.0994], ["Ga", 0.6667, 0.8333, 0.0994], ["Ga", 0.5, 0.0, 0.0994], ["Ga", 0.6667, 0.3333, 0.0994], ["Ga", 0.8333, 0.6667, 0.0994], ["Ga", 0.8333, 0.1667, 0.0994], ["N", 0.1667, 0.6667, 0.1116], ["N", 0.3333, 1.0, 0.1116], ["N", 0.1667, 0.1667, 0.1116], ["N", 0.3333, 0.5, 0.1116], ["N", 0.5, 0.8333, 0.1116], ["N", 0.5, 0.3333, 0.1116], ["N", 0.6667, 0.6667, 0.1116], ["N", 0.8333, 1.0, 0.1116], ["N", 0.6667, 0.1667, 0.1116], ["N", 0.8333, 0.5, 0.1116], ["N", 0.0, 0.8333, 0.1116], ["N", 1.0, 0.3333, 0.1116], ["Ga", 0.1667, 0.6667, 0.149], ["Ga", 0.3333, 1.0, 0.149], ["Ga", 0.1667, 0.1667, 0.149], ["Ga", 0.3333, 0.5, 0.149], ["Ga", 0.5, 0.8333, 0.149], ["Ga", 0.5, 0.3333, 0.149], ["Ga", 0.6667, 0.6667, 0.149], ["Ga", 0.8333, 1.0, 0.149], ["Ga", 0.6667, 0.1667, 0.149], ["Ga", 0.8333, 0.5, 0.149], ["Ga", 0.0, 0.8333, 0.149], ["Ga", 1.0, 0.3333, 0.149], ["N", 0.0, 0.5, 0.1613], ["N", 0.1667, 0.8333, 0.1613], ["N", 0.0, 0.0, 0.1613], ["N", 0.1667, 0.3333, 0.1613], ["N", 0.3333, 0.6667, 0.1613], ["N", 0.3333, 0.1667, 0.1613], ["N", 0.5, 0.5, 0.1613], ["N", 0.6667, 0.8333, 0.1613], ["N", 0.5, 0.0, 0.1613], ["N", 0.6667, 0.3333, 0.1613], ["N", 0.8333, 0.6667, 0.1613], ["N", 0.8333, 0.1667, 0.1613], ["Ga", 0.0, 0.5, 0.1987], ["Ga", 0.1667, 0.8333, 0.1987], ["Ga", 0.0, 0.0, 0.1987], ["Ga", 0.1667, 0.3333, 0.1987], ["Ga", 0.3333, 0.6667, 0.1987], ["Ga", 0.3333, 0.1667, 0.1987], ["Ga", 0.5, 0.5, 0.1987], ["Ga", 0.6667, 0.8333, 0.1987], ["Ga", 0.5, 0.0, 0.1987], ["Ga", 0.6667, 0.3333, 0.1987], ["Ga", 0.8333, 0.6667, 0.1987], ["Ga", 0.8333, 0.1667, 0.1987], ["N", 0.1667, 0.6667, 0.211], ["N", 0.3333, 1.0, 0.211], ["N", 0.1667, 0.1667, 0.211], ["N", 0.3333, 0.5, 0.211], ["N", 0.5, 0.8333, 0.211], ["N", 0.5, 0.3333, 0.211], ["N", 0.6667, 0.6667, 0.211], ["N", 0.8333, 1.0, 0.211], ["N", 0.6667, 0.1667, 0.211], ["N", 0.8333, 0.5, 0.211], ["N", 0.0, 0.8333, 0.211], ["N", 1.0, 0.3333, 0.211], ["H", 0.3333, 1.0, 0.2305], ["H", 0.1667, 0.1667, 0.2305], ["H", 0.3333, 0.5, 0.2305], ["H", 0.5, 0.8333, 0.2305], ["H", 0.6667, 0.6667, 0.2305], ["H", 0.6667, 0.1667, 0.2305], ["H", 0.8333, 0.5, 0.2305], ["H", 0.0, 0.8333, 0.2305], ["H", 1.0, 0.3333, 0.2305], ["Ba", 0.8264, 0.4337, 0.7027], ["Zr", 0.7259, 0.6533, 0.6692], ["O", 0.4387, 0.2154, 0.8429], ["O", 0.298, 0.1424, 0.5725], ["O", 0.8865, 0.7157, 0.9184], ["Ba", 0.5057, 0.371, 0.7388], ["O", 0.8174, 0.4347, 0.9198], ["O", 0.1861, 0.8613, 0.9631], ["O", 0.5886, 0.2436, 0.714], ["Ba", 0.9285, 0.6037, 0.6107], ["O", 0.8431, 0.4056, 0.7521], ["O", 0.8618, 0.3164, 0.8668], ["O", 0.1407, 0.0706, 0.6797], ["Zr", 0.7473, 0.5456, 0.9405], ["Ba", 0.034, 0.223, 0.6659], ["O", 0.6796, 0.3283, 0.5751], ["O", 0.2452, 0.1638, 0.7468], ["O", 0.6047, 0.0663, 0.8283], ["O", 0.8632, 0.6673, 0.9677], ["Zr", 0.4852, 0.2319, 0.9535], ["O", 0.1403, 0.6247, 0.8846], ["O", 0.8606, 0.8629, 0.6783], ["O", 0.3186, 0.6686, 0.5666], ["Ba", 0.4062, 0.1288, 0.6785], ["O", 0.9111, 0.2472, 0.704], ["O", 0.4914, 0.9931, 0.8782], ["O", 0.2943, 0.8499, 0.8299], ["O", 0.9393, 0.1106, 0.5631], ["Ba", 0.6364, 0.0684, 0.7288], ["Ba", 0.753, 0.0496, 0.8666], ["Ba", 0.4053, 0.4607, 0.6486], ["Ba", 0.5082, 0.8581, 0.7963], ["O", 0.6175, 0.535, 0.9108], ["Ba", 0.1123, 0.534, 0.8173], ["Zr", 0.743, 0.7422, 0.8973], ["Ba", 0.3821, 0.6894, 0.8634], ["O", 0.5043, 0.0519, 0.7724], ["O", 0.2486, 0.7123, 0.6109], ["Ba", 0.6707, 0.6439, 0.8151], ["O", 0.3314, 0.665, 0.96], ["Ba", 0.2356, 0.9774, 0.7733], ["O", 0.4892, 0.9472, 0.6899], ["Ba", 0.6946, 0.9675, 0.6658], ["O", 0.2997, 0.1829, 0.9671], ["O", 0.6913, 0.5055, 0.7785], ["Ba", 0.0339, 0.8165, 0.8413], ["O", 0.2346, 0.8966, 0.6574], ["Ba", 0.1033, 0.653, 0.9358], ["O", 0.9322, 0.6262, 0.8107], ["Ba", 0.1239, 0.988, 0.9319], ["Ba", 0.2671, 0.3082, 0.8287], ["O", 0.4775, 0.9752, 0.5729], ["O", 0.7579, 0.9179, 0.8143], ["O", 0.2217, 0.3745, 0.5723], ["O", 0.0967, 0.5819, 0.7738], ["Ba", 0.4777, 0.9223, 0.9271], ["Ba", 0.7636, 0.8109, 0.6099], ["Zr", 0.8155, 0.9984, 0.9442], ["Ba", 0.1081, 0.1574, 0.6031], ["O", 0.5396, 0.4674, 0.9622], ["O", 0.5388, 0.9292, 0.6236], ["Ba", 0.3929, 0.5242, 0.9305], ["Ba", 0.3142, 0.9963, 0.6095], ["O", 0.9778, 0.0099, 0.9646], ["O", 0.0853, 0.0273, 0.8105], ["Zr", 0.4595, 0.7989, 0.5936], ["O", 0.8489, 0.1645, 0.9683], ["O", 0.383, 0.2424, 0.6293], ["O", 0.6993, 0.3486, 0.9644], ["Zr", 0.0493, 0.8819, 0.6607], ["O", 0.6236, 0.5079, 0.6946], ["O", 0.8872, 0.0635, 0.761], ["O", 0.1939, 0.4052, 0.867], ["O", 0.8744, 0.0945, 0.6287], ["O", 0.4475, 0.1834, 0.9186], ["Zr", 0.4356, 0.0329, 0.8451], ["O", 0.6875, 0.5672, 0.6332], ["Zr", 0.8591, 0.3073, 0.9419], ["O", 0.578, 0.7093, 0.662], ["Zr", 0.2047, 0.5183, 0.5957], ["O", 0.5635, 0.7559, 0.9008], ["Ba", 0.6817, 0.269, 0.7937], ["O", 0.8291, 0.6821, 0.5748], ["O", 0.987, 0.4604, 0.9668], ["Ba", 0.3348, 0.7468, 0.6605], ["O", 0.4072, 0.5898, 0.8209], ["O", 0.6598, 0.8455, 0.9626], ["O", 0.0372, 0.3627, 0.9211], ["O", 0.6408, 0.8469, 0.5719], ["Ba", 0.0296, 0.3381, 0.7502], ["Ba", 0.635, 0.3324, 0.8825], ["O", 0.499, 0.0684, 0.9668], ["Zr", 0.9157, 0.5957, 0.7712], ["O", 0.742, 0.1128, 0.9234], ["Ba", 0.5087, 0.3969, 0.5919], ["O", 0.4298, 0.6077, 0.6066], ["O", 0.0104, 0.2613, 0.8057], ["O", 0.1583, 0.4075, 0.6284], ["O", 0.8689, 0.9512, 0.9099], ["O", 0.7815, 0.7307, 0.8616], ["O", 0.026, 0.8927, 0.6232], ["Ba", 0.0043, 0.9872, 0.725], ["O", 0.9871, 0.7745, 0.753], ["Ba", 0.7409, 0.1434, 0.5948], ["Zr", 0.0438, 0.4191, 0.8844], ["Zr", 0.9326, 0.0606, 0.7974], ["O", 0.929, 0.6663, 0.6667], ["O", 0.022, 0.4857, 0.5755]]}, "definitions": "The barrier for holes is the channel's valence edge less the insulator's, and that for electrons is the insulator's conduction edge less the channel's. By our own rule, the glass's valence edge passes over one filled level for every 20 anions, which in oxides usually puts it 0.2 to 0.7 eV under the highest, and with nitrogen can put it further. Its conduction edge passes over up to as many empty levels that are spread over fewer than ten atoms.", "run_times": ["r²SCAN and HSE06 on the channel's crystal (4 atoms): 11 s on 16 vCPUs (Intel Xeon).", "melt, quench and vibrations of the glass with PET-MAD, 6 runs (92 atoms): 1,248 to 2,220 s each on 4 vCPUs (AMD EPYC, Intel Xeon).", "r²SCAN relaxation of the glass in the DFT code, 6 runs (92 atoms): 288 to 543 s each on 16 vCPUs (AMD EPYC, Intel Xeon).", "levels of the glass in the DFT code, once with HSE06 and twice with dielectric-dependent PBE0, 6 runs (92 atoms): 293 to 688 s each on 16 vCPUs (AMD EPYC, Intel Xeon).", "melt and quench of the insulator on the channel with PET-MAD, 10 runs (276 atoms): 887 to 1,829 s each on 16 vCPUs (AMD EPYC, Intel Xeon).", "r²SCAN relaxation of the stack in the DFT code, 10 runs (366 atoms): 358 to 1,946 s each on 16 vCPUs (AMD EPYC, Intel Xeon)."]}